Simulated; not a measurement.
{"formula": "CsLiNbCl6", "space_group": "P-31c", "property": "effective masses", "method": {"name": "r²SCAN+rVV10 without spin–orbit coupling or phonons, as the bare bands' conductivity masses, averaged over each edge's carriers at 300 K", "program": "The DFT code and BoltzTraP2 26.3.1"}, "notes": ["A carrier's mass is the harmonic mean over directions.", "The distance to the next band is the least at one k-point, among the states within 0.1 eV of the edge.", "A density-of-states mass is that of one band with both spins which would hold as many carriers.", "Spin–orbit coupling splits a degenerate valence top, and can make the holes' density-of-states mass lighter.", "The moments are held in their order, which a real crystal may have lost at 300 K. Another order, even of nearly the same energy, can halve or double a heavy mass.", "Values are capped at 50 mₑ. A heavier mass is only rough, and the interpolation's noise can make it far too light.", "Coordinates of k are in the reciprocal axes of the conventional cell.", "The remaining notes are on the crystal's structure and ground state.", "Without a U, the gap in r²SCAN+rVV10 of a compound with moments on an open d shell can be several times too narrow.", "r²SCAN+rVV10 can choose the wrong magnetic order, or give one to a crystal that really has none."], "caution": "Some of these results are doubtful; see the notes after them.", "values": {"electron_mass_mₑ": 12, "electron_masses_by_direction_mₑ": {"in the ab plane": 10, "along c": 22}, "electron_density_of_states_mass_mₑ": 7.7, "effective_density_of_conduction_states_at_300_K_per_cm3": 5.4e+20, "conduction_bottom_at": "M", "distance_to_the_next_conduction_band_of_its_spin_eV": 0.0, "distance_to_the_conduction_bottom_of_the_other_spin_eV": 0.44, "hole_mass_mₑ": 22, "hole_masses_by_direction_mₑ": {"in the ab plane": 15, "along c": "over 50"}, "hole_density_of_states_mass_mₑ": 14, "effective_density_of_valence_states_at_300_K_per_cm3": 1.3e+21, "valence_top_at": "near k = (0.33, 0.33, 0.33)", "distance_to_the_next_valence_band_of_its_spin_eV": 0.0, "distance_to_the_valence_top_of_the_other_spin_eV": 2.58}, "structure": {"cell": {"a": 6.463, "c": 15.332}, "sites": [["Cs", "2b", 0, 0, 0], ["Li", "2c", "1/3", "2/3", 0.25], ["Nb", "2d", "2/3", "1/3", 0.25], ["Cl", "12i", 0.0116, 0.3771, 0.659]], "relaxed_in": "r²SCAN+rVV10", "starting_structure": "a calculated one from the Alexandria database"}, "ground_state": {"method": "r²SCAN+rVV10", "program": "dft", "energy_above_hull_meV_per_atom": 68, "magnetic_order": "ferromagnetic", "kind_of_order_is_decided_in_this_method": false}, "notes_on_the_results": {"notes": ["Holes, whose edge lies at a point near k = (0.33, 0.33, 0.33): 15.2 mₑ in the ab plane and 170 along c, with a harmonic mean of 21.8. Their density-of-states mass, that of one band with both spins which would hold as many carriers as all their valleys do, is 13.6 mₑ. Two bands of one spin meet at the edge, to within 5 meV. The other spin's edge lies about 2.58 eV lower.", "The gap of these bands, 0.50 eV, is well under HSE06's, 1.69, so their edges may be other states than the real ones, or have other shapes.", "The remaining notes are on the crystal's structure and ground state.", "The magnetic order is undecided, since the lowest states are too close to rank with confidence."], "on_the_method": {"known_error": "We have no test on magnets or on bands as narrow as its electrons' and holes', whose masses depend strongly on the functional, and whose real carriers often hop as small polarons."}}, "run_times": {"this_property": ["r²SCAN+rVV10 single point with band energies, 5 runs (18 atoms, 108 k-points, spin-polarised): from 11 s (bands at 1 k-point) to 95 s (bands at 320 k-points) on 16 vCPUs (Intel Xeon), summing to 4.5 min.", "BoltzTraP2, band interpolation and Boltzmann transport (18 atoms, 8 bands, 91 irreducible k-points): 3 s on 4 vCPUs (Intel Xeon).", "Together these used 73 vCPU-minutes."]}}